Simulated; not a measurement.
{"formula": "CsOs2O6", "space_group": "Fd-3m", "property": "sound speeds, the Debye temperature, and rough estimates of the thermal conductivity", "method": {"name": "Christoffel's equation for sound, starting from the crystal as relaxed in revPBE", "program": "dft", "run_in": "revPBE", "by_quantity": ["Debye temperature, longitudinal speed of sound, transverse speed of sound: revPBE, from the elastic constants"], "in_general": "The elastic constants, from strained cells in the ground state's own method, give the speeds and the Debye temperature. Cahill's model gives the conductivity of a glass, and Slack's formula a rough one for the crystal, with no scattering calculated and the anharmonicity guessed from Poisson's ratio. In our test on 51 measured crystals, with r²SCAN's elastic constants, Slack's was typically off by a factor of 2.6, either way. The ground state's own program gives the stresses. Our own scripts fit the elastic constants to them, and apply the published formulas."}, "values": {"longitudinal_sound_speed_of_a_polycrystal_in_km/s": 5.68, "shear_sound_speed_of_a_polycrystal_in_km/s": 3.34, "Debye_mean_of_the_sound_speeds_in_km/s": 3.7, "highest_sound_speed_in_any_direction_in_km/s": 5.83, "lowest_sound_speed_in_any_direction_in_km/s": 3.09, "acoustic_impedance_of_a_polycrystal_in_MRayl": 42.1, "Debye_temperature_from_the_elastic_constants_in_K": 444, "least_lattice_thermal_conductivity_at_300_K_by_Cahill's_model_in_W/(m_K)": 0.98, "lattice_thermal_conductivity_at_300_K_by_Slack's_formula_in_W/(m_K)": null}, "structure": {"origin_choice": 2, "cell": {"a": 10.305}, "sites": [["Cs", "8a", 0.125, 0.125, 0.125], ["Os", "16d", 0.5, 0.5, 0.5], ["O", "48f", 0.437, 0.125, 0.125]], "relaxed_in": "revPBE", "starting_structure": "a calculated one from the Materials Project"}, "notes_on_the_results": {"notes": ["Sound, from the elastic constants by the DFT code's revPBE: in a polycrystal 5.68 km/s lengthwise and 3.34 in shear, from a bulk modulus of 129 GPa, a shear modulus of 82.5 GPa and a density of 7.40 g/cm³. Its acoustic impedance is 42.1 MRayl.", "The three waves' speeds in km/s are 5.49, 3.52 and 3.52 along a. Over all directions they range from 3.09 to 5.83.", "Debye temperature: 444 K, from a mean speed of 3.70 km/s, which is over the single crystal's directions and weights the slowest waves most.", "Cahill's model gives 0.98 W/(m K) at 300 K for the conductivity that its lattice would have as a glass, which is roughly the least that it could have.", "In revPBE it is a metal, whose electrons carry and scatter heat, so Slack's estimate is left out."]}, "run_times": {"this_calculation": ["revPBE relaxation in a fixed cell for the elastic constants, 2 runs (18 atoms, 10×10×10 k-mesh, 5 steps): 58 to 71 s each on 16 vCPUs (AMD EPYC)."]}}